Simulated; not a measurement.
{"formula": "BaRh2Sn2", "space_group": "I4/mmm", "property": "optical response and colour of a metal", "method": {"name": "r²SCAN", "program": "dft", "known_error": "In our tests on 21 metals, its reflectance near 633 nm missed the measured one by 4 percentage points in the median, but by 19 to 28 in copper, TiN and AuAl₂, and in an earlier test by 38 in VN."}, "notes": ["The spectrum is that of independent particles, without local fields or spin–orbit coupling. The free electrons' damping isn't calculated, but taken as 0.1 eV. The transitions between bands are smeared by 0.1 eV, and their lifetimes, which would smooth peaks and dips, are left out.", "A reflectance is a flat surface's at normal incidence, and the colour is that of its mirror reflection in daylight. They and ε are means over polarisations. The film is free-standing and has that mean ε, and the sunlight is AM1.5G. The sphere is far smaller than the wavelength, and a value for a range is a mean over photon energy. The dip is the lowest clear local minimum from 390 to 750 nm, and its place is only rough.", "The lowest plasmon is taken as the first energy at which ε₁ rises through zero with an ε₂ under 2, or under 5 if that zero is sharp. The strongest peak of energy loss can lie far higher. Over 8 eV ε₁ often grazes zero, so the plasmon can be many eV wide, and another zero could have counted. Its energy hasn't been tested against measurement."], "values": {"unscreened_plasma_energy_of_free_electrons_eV": 3.46, "least_unscreened_plasma_energy_over_polarisations_eV": 3.01, "polarisation_of_plasmon_and_onset": "along c", "lowest_plasmon_eV": 11.52, "interband_onset_eV": null, "reflectance_percent": {"450 nm": 49, "550 nm": 50, "633 nm": 48, "650 nm": 46}, "permittivity_at_633_nm": {"ε1": 3.9, "ε2": 18}, "dip_in_reflectance": {"wavelength_nm": 670, "reflectance_percent": 46}, "interband_ε2": {"0.5 eV": 27, "0.75 eV": 29, "1 eV": 23, "1.25 eV": 22, "1.5 eV": 21, "2 eV": 19, "3 eV": 7.7, "5 eV": 5.2}, "colour_CIELAB": {"L*": 76, "a*": 0, "b*": 2, "C*": 2}, "sunlight_absorbed_by_an_opaque_piece_percent": 47, "daylight_through_a_10_nm_film_percent": 28, "width_of_hyperbolic_range_eV": 0.0, "absorption_of_a_small_sphere_in_water_um2_per_um3": {"400 to 700 nm": 20, "700 to 1350 nm": 7.2}, "mean_interband_ε2_from_800_to_2500_nm": 25}, "structure": {"cell": {"a": 4.492, "c": 12.04}, "sites": [["Ba", "2a", 0, 0, 0], ["Rh", "4d", 0, 0.5, 0.25], ["Sn", "4e", 0, 0, 0.3603]], "relaxed_in": "r²SCAN", "starting_structure": "a calculated one from the Open Quantum Materials Database"}, "ground_state": {"method": "r²SCAN", "program": "dft", "energy_above_hull_meV_per_atom": 0, "magnetic_order": "none"}, "notes_on_the_results": {"notes": ["The free electrons' plasma energy is 3.46 eV (3.0 across c and 4.2 along c). The plasmon is given for light polarised along c, where the crystal conducts best. That polarisation's ε₁ first rises through zero at 1.71 eV, but with an ε₂ of 8.2 that is too damped to count as a plasmon. The lowest zero that is sharp, or has little loss, is the plasmon at 11.52 eV.", "Up to 8 eV, the mean ε₂ of the transitions between bands has a local peak of 29 at 0.7 eV. For light polarised along c, the ε₂ of the transitions between bands is already over 1 at 0.3 eV, the lowest energy that is looked at, so no onset is given. A clear window, in which it stays under 1 just above the plasmon, is looked for only where the plasmon lies under 5 eV.", "At 633 nm, depending on the polarisation, it reflects 51% across c and 42% along c, a contrast of 9 points.", "Between 0.5 and 5 eV, a small sphere of it in water absorbs with its most prominent peak at 1.66 eV, where its cross-section for each volume is 12 μm² per μm³ and ε is −1.3 + 8.4i for the polarisation that absorbs most. By 5 eV that cross-section has risen further, to 60. The sphere's plasmon needs ε₁ near −3.5 and a small ε₂.", "From 5.81 eV to 7.44 eV, ε₁ is negative for one polarisation and positive for another, and that is the widest of several such stretches. But to count as hyperbolic it has to be larger in size than ε₂ in both, and no such range is 0.05 eV wide. Within that stretch it comes nearest at 6.36 eV, where ε is 1.5 + 5.5i across c and −0.92 + 4.7i along c."]}, "run_times": {"this_property": ["r²SCAN single point with independent-particle optics (5 atoms, 512 k-points, 50 empty bands, k·p interpolation between the k-points): 7.2 min on 4 vCPUs (AMD EPYC)."]}}